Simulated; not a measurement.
{"formula": "CeIn3", "space_group": "Pm-3m", "property": "a calculation that gave no result", "of": "relaxed structure and ground state", "method": {"name": "vdW-DF2", "program": "VASP 6.6.1", "in_general": "The crystal is relaxed with density functional theory in VASP, a plane-wave PAW code, using vdW-DF2, a nonlocal van der Waals functional, with spin. DFT starts from a learned potential's guess (PET-MAD or PET-OMat) where that lies near the starting structure, and from the starting structure too where the guess goes far. A few collinear magnetic orders are tried wherever a moment survives, and the relaxation keeps the starting symmetry unless such an order lowers it. All this is at 0 K, for perfectly ordered crystals, without zero-point energy, spin–orbit coupling or a Hubbard U. VASP gives the energies, forces and stresses, and our own optimiser moves the atoms and the cell, with the stress corrected for the finite cutoff."}, "notes": ["Its times may leave out other runs that it had begun."], "structure": {"relaxed_in": null, "starting_structure": "a measured one from the Crystallography Open Database", "before_relaxation": {"space_group": "Pm-3m", "cell": {"a": 4.691}, "sites": [["Ce", "1a", 0, 0, 0], ["In", "3c", 0, 0.5, 0.5]]}}, "notes_on_the_results": {"notes": ["The electrons settled in another state when the bands were calculated."]}, "run_times": {"this_calculation": ["VASP, vdW-DF2 single point, 9 runs: from 21 s (4 atoms, 256 k-points, light settings) to 16 min (8 atoms, 200 k-points, spin-polarised) on 16 vCPUs, summing to 34 min.", "The learned potential PET-OMat, finite-difference Hessian to precondition DFT's relaxation, 4 runs: from 8 s to 12 s (both of those: 4 atoms) on 4 vCPUs (AMD EPYC), summing to 39 s.", "VASP, vdW-DF2 relaxation, 4 runs (spin-polarised): from 3.6 min (4 atoms, 1,024 k-points, 3 steps) to 42 min (8 atoms, 200 k-points, 3 steps) on 16 vCPUs, summing to 54 min.", "VASP, vdW-DF2 single point with band energies, 3 runs (8 atoms, 200 k-points, bands at 58 k-points, spin-polarised): 8.4 to 9.1 min each on 16 vCPUs (Intel Xeon), summing to 26 min.", "Together these used 31 vCPU-hours."]}}